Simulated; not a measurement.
{"formula": "Ta4Nb4W", "space_group": "I4/mmm", "property": "relaxed structure and formation energy", "method": {"name": "r²SCAN", "program": "dft", "known_error": "On alloys and other crystals with few anions or none in our tests, it missed measured formation enthalpies by 0.05 eV per atom and volumes by 1.5% on average. Its competing phases and elements may have used any of our builds. Put on one zero, their energies agreed within 0.13 meV per atom in nine of ten, but about one magnetic run in fifty ended in another state."}, "notes": ["A learned potential took the relaxation's first steps, and DFT finished it. No distortion of lower symmetry was looked for, except any that an order of spins or orbitals brings, so the crystal may be unstable against one.", "The values with spin–orbit coupling rest on a further run, with no atom moved. All the others leave it out.", "The hull is built from a list of measured and predicted phases of these elements, in the same method. Most of those were relaxed by a learned potential and then loosely by DFT, which in a few left the potential's cell as it was.", "In our tests the cohesive energies of 22 transition metals missed by 0.4 eV per atom on average, and a compound carries its elements' errors in proportion.", "The states at the Fermi level are averaged over about 0.1 eV.", "The formation energy is relative to bcc Ta, bcc Nb and bcc W.", "Our list of phases has no other structure of this formula, so none was compared."], "structure": {"cell": {"a": 9.878, "c": 3.273}, "sites": [["Ta", "8h", 0.3377, 0.3377, 0], ["Nb", "8i", 0.3344, 0, 0], ["W", "2a", 0, 0, 0]], "relaxed_in": "r²SCAN", "before_relaxation": {"source": "a calculated one from the Alexandria database", "space_group": "I4/mmm", "cell": {"a": 9.899, "c": 3.292}, "sites": [["Ta", "8h", 0.3372, 0.3372, 0], ["Nb", "8i", 0.3339, 0, 0], ["W", "2a", 0, 0, 0]]}}, "values": {"formation_energy_eV_per_atom": -0.027, "energy_above_hull_meV_per_atom": 3, "cohesive_energy_eV_per_atom": 7.31, "band_gap_eV": 0.0, "states_at_fermi_level_per_eV_per_atom": 1.13, "unenhanced_sommerfeld_coefficient_mJ_per_K2_per_mol_of_atoms": 2.67, "density_g_per_cm3": 13.3, "volume_Å3_per_atom": 17.74, "magnetic_order": "none", "formation_energy_with_spin_orbit_eV_per_atom": -0.028, "band_gap_with_spin_orbit_eV": 0.0, "states_at_fermi_level_with_spin_orbit_per_eV_per_atom": 1.15, "dimensions_of_bonding": 3, "is_polar": false, "nearest_neighbours_Å": {"Ta–W": 2.8, "Nb–Nb": 2.83}, "neighbours": {"Ta": "2 W at 2.80 Å, 6 Nb (4 at 2.85 and 2 at 3.34 Å) and 6 Ta (2 at 2.95, 2 at 3.21 and 2 at 3.27 Å)", "Nb": "7 Nb (4 at 2.83 and 3 at 3.27 Å), 6 Ta (4 at 2.85 and 2 at 3.34 Å) and 1 W at 3.30 Å", "W": "8 Ta at 2.80 Å, 2 W at 3.27 Å and 4 Nb at 3.30 Å"}, "lowest_mixture_of_other_formulas": [{"formula": "Ta3Nb13", "space_group": "Amm2", "share_of_atoms": 0.523, "formation_energy_eV_per_atom": -0.003, "structure_is_from": "Alexandria"}, {"formula": "Ta3W", "space_group": "Immm", "share_of_atoms": 0.444, "formation_energy_eV_per_atom": -0.064, "structure_is_from": "Alexandria"}, {"formula": "Ta2Nb3", "space_group": "C2/m", "share_of_atoms": 0.033, "formation_energy_eV_per_atom": -0.005, "structure_is_by_analogy": true}], "energy_above_that_mixture_meV_per_atom": 3}, "notes_on_the_results": {"notes": ["The relaxed crystal is itself among the listed phases, one from Alexandria.", "No lower state came from starting with parallel or opposed spins."]}, "run_times": {"relaxation_and_ground_state": ["The learned potential PET-MAD, first guess at the structure, which DFT may not use (9 atoms): 17 s on 4 vCPUs (AMD EPYC).", "r²SCAN single point, 16 runs: from 7 s (9 atoms, 192 k-points, light settings) to 34 s (9 atoms, 192 k-points, spin-polarised, light settings) on 4 vCPUs (AMD EPYC), summing to 4.9 min.", "r²SCAN single point (18 atoms, 96 k-points, spin-polarised, light settings): 30 s on 16 vCPUs (AMD EPYC).", "r²SCAN relaxation (9 atoms, 375 k-points, 6 steps): 10 s on 16 vCPUs (AMD EPYC).", "r²SCAN single point with band energies (9 atoms, 375 k-points, bands at 134 k-points): 8 s on 16 vCPUs (AMD EPYC).", "r²SCAN single point with density of states (9 atoms, 135 k-points, 1,080-point k-mesh for the density of states): 13 s on 4 vCPUs (AMD EPYC).", "r²SCAN+SOC single point with density of states (9 atoms, 135 k-points, 1,080-point k-mesh for the density of states): 18 s on 16 vCPUs (AMD EPYC).", "Together these used 39 vCPU-minutes."]}}